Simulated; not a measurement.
{"formula": "Ba2Zn2SbAsF2", "space_group": "P4mm", "property": "phonon spectrum", "method": {"name": "harmonic phonons by finite displacements in r²SCAN", "program": "The DFT code for the forces and phonopy 4.13 for the interpolation, with our own scripts for the force constants and sums", "known_error": "In our tests of r²SCAN on insulators without moments, the highest optical frequency at Γ, without any longitudinal shift, was typically 1.3% from the measured one (91 crystals) and the entropy at 298 K 1.2% (62), with nine in ten within about 6 and 4%, but one soft polar mode was 30% too low."}, "notes": ["The force constants are from frozen waves at 6 distinct wavevectors, on a superlattice that is at least 8 Å across. The softest waves were calculated again with more k-points.", "On a superlattice under 10 Å across the displacements may be off by 5% or more, since it has few of the long waves on which they rest.", "The sums over the modes are given whether or not the crystal survives to each temperature, and leave out anharmonicity and thermal expansion.", "An instability between the calculated wavevectors could be missed, as could a weak one to a uniform strain.", "The Debye temperature is that of a Debye spectrum with the same mean frequency, and can lie far from the usual one, which rests on the sound waves.", "The dispersion's lines are in the reciprocal axes of the conventional cell, and run from Γ up to the wave that doubles the primitive cell. A point with * is interpolated, which is least sure for the lowest branches, and can make a real mode imaginary. On a superlattice under 10 Å across, a low mode with * can be off by half or more, as one was in our test of HfVGe. Without the LO–TO splitting, its longitudinal modes may be too low at ζ = 0, and any interpolated point is less sure.", "The values leave out spin–orbit coupling.", "The remaining notes are on the crystal's structure and ground state.", "With spin–orbit coupling a gap in r²SCAN is usually too narrow, so it needn't be nearer the real one than the gap without."], "caution": "Some of these results are doubtful; see the notes after them.", "values": {"has_imaginary_modes": false, "highest_frequency_cm-1": 309, "optical_frequencies_at_gamma_cm-1": [49, 49, 65, 65, 74, 90, 90, 123, 125, 125, 126, 154, 154, 160, 194, 200, 200, 202, 249, 249, 261], "frequencies_at_zone_boundary_cm-1": {"Z": [27, 27, 39, 39, 52, 57, 67, 67, 89, 89, 124, 125, 125, 136, 154, 154, 158, 200, 200, 201, 211, 249, 249, 309], "X": [48, 56, 61, 63, 71, 75, 85, 88, 103, 119, 126, 129, 132, 151, 156, 163, 176, 179, 213, 215, 219, 231, 248, 256], "R": [61, 61, 62, 67, 70, 71, 71, 75, 103, 117, 132, 132, 134, 151, 155, 163, 175, 179, 213, 214, 219, 231, 249, 258], "A": [72, 72, 76, 77, 78, 93, 93, 93, 106, 111, 131, 131, 151, 151, 155, 155, 177, 178, 183, 192, 208, 208, 275, 285], "M": [72, 72, 77, 77, 78, 93, 93, 95, 107, 111, 130, 130, 150, 150, 156, 156, 176, 178, 182, 192, 208, 208, 277, 287]}, "dispersion_cm-1": {"(ζ, 0, 0)": {"ζ = 0": [0, 0, 0, 49, 49, 65, 65, 74, 90, 90, 123, 125, 125, 126, 154, 154, 160, 194, 200, 200, 202, 249, 249, 261], "ζ = 1/8*": [20, 22, 41, 52, 56, 66, 66, 79, 89, 99, 115, 126, 126, 137, 154, 154, 160, 193, 199, 202, 210, 247, 249, 257], "ζ = 1/4*": [38, 44, 52, 56, 66, 68, 77, 86, 94, 112, 117, 124, 128, 149, 153, 153, 164, 189, 200, 207, 224, 242, 243, 255], "ζ = 3/8*": [47, 53, 61, 61, 68, 69, 80, 96, 100, 115, 123, 129, 131, 151, 154, 159, 171, 183, 205, 214, 227, 236, 240, 256], "ζ = 1/2": [48, 56, 61, 63, 71, 75, 85, 88, 103, 119, 126, 129, 132, 151, 156, 163, 176, 179, 213, 215, 219, 231, 248, 256]}, "(ζ, ζ, 0)": {"ζ = 0": [0, 0, 0, 49, 49, 65, 65, 74, 90, 90, 123, 125, 125, 126, 154, 154, 160, 194, 200, 200, 202, 249, 249, 261], "ζ = 1/8*": [30, 35, 48, 53, 65, 69, 69, 80, 97, 98, 110, 125, 133, 138, 153, 154, 161, 191, 194, 209, 215, 242, 249, 257], "ζ = 1/4*": [46, 56, 63, 71, 72, 83, 92, 95, 107, 108, 113, 121, 144, 144, 154, 154, 168, 183, 189, 212, 223, 231, 245, 269], "ζ = 3/8*": [61, 69, 73, 77, 77, 87, 95, 100, 109, 110, 126, 128, 150, 151, 153, 153, 175, 180, 184, 200, 211, 214, 269, 281], "ζ = 1/2": [72, 72, 77, 77, 78, 93, 93, 95, 107, 111, 130, 130, 150, 150, 156, 156, 176, 178, 182, 192, 208, 208, 277, 287]}, "(0, 0, ζ)": {"ζ = 0": [0, 0, 0, 49, 49, 65, 65, 74, 90, 90, 123, 125, 125, 126, 154, 154, 160, 194, 200, 200, 202, 249, 249, 261], "ζ = 1/8*": [9, 9, 16, 48, 48, 65, 65, 74, 90, 90, 123, 125, 125, 126, 154, 154, 160, 198, 200, 200, 202, 249, 249, 268], "ζ = 1/4*": [17, 17, 31, 45, 45, 66, 66, 70, 90, 90, 123, 125, 125, 128, 154, 154, 159, 200, 200, 202, 205, 249, 249, 286], "ζ = 3/8*": [24, 24, 41, 41, 44, 63, 67, 67, 90, 90, 124, 125, 125, 134, 154, 154, 158, 200, 200, 201, 210, 249, 249, 302], "ζ = 1/2": [27, 27, 39, 39, 52, 57, 67, 67, 89, 89, 124, 125, 125, 136, 154, 154, 158, 200, 200, 201, 211, 249, 249, 309]}}, "density_of_states": {"bin_width_cm-1": 20, "percent_of_modes": [0, 2, 7, 16, 10, 8, 10, 13, 6, 7, 8, 4, 5, 4, 1, 0]}, "mean_frequency_cm-1": 139, "mean_frequency_by_element_cm-1": {"Ba": 96, "Zn": 117, "Sb": 111, "As": 131, "F": 222}, "debye_temperature_of_the_mean_frequency_K": 267, "widest_gap_cm-1": 0, "zero_point_energy_meV_per_atom": 25.9, "vibrational_free_energy_meV_per_atom": {"50 K": 25, "100 K": 20, "200 K": -4, "298 K": -39, "600 K": -189, "1000 K": -448}, "vibrational_entropy_J_per_K_mol_atoms": {"50 K": 5.4, "100 K": 15.0, "200 K": 29.3, "298 K": 38.6, "600 K": 55.6, "1000 K": 68.3}, "isochoric_heat_capacity_J_per_K_mol_atoms": {"50 K": 9.7, "100 K": 17.8, "200 K": 22.6, "298 K": 23.9, "600 K": 24.7, "1000 K": 24.8}, "isochoric_specific_heat_at_298_K_J_per_g_K": 0.298, "mean_on_site_force_constant_N_per_m": {"Ba": 88, "Zn": 60, "Sb": 104, "As": 83, "F": 57}, "rms_displacement_along_one_axis_at_298_K_Å": {"Ba": 0.105, "Zn": 0.122, "Sb": 0.105, "As": 0.108, "F": 0.117}, "rms_displacement_along_one_axis_at_0_K_Å": {"Ba": 0.039, "Zn": 0.051, "Sb": 0.04, "As": 0.046, "F": 0.066}, "rms_displacement_by_axis_at_298_K_Å": {"Ba": {"c": 0.117, "perpendicular to c": 0.098}, "Zn": {"c": 0.127, "perpendicular to c": 0.12}, "Sb": {"c": 0.104, "perpendicular to c": 0.105}, "As": {"c": 0.109, "perpendicular to c": 0.107}, "F": {"c": 0.126, "perpendicular to c": 0.112}}}, "structure": {"cell": {"a": 4.335, "c": 9.716}, "sites": [["Ba", "1a", 0, 0, 0], ["Ba", "1b", 0.5, 0.5, 0.3121], ["Zn", "2c", 0.5, 0, 0.6757], ["Sb", "1a", 0, 0, 0.507], ["As", "1b", 0.5, 0.5, 0.8268], ["F", "2c", 0.5, 0, 0.1579]], "relaxed_in": "r²SCAN", "starting_structure": "a calculated one from the Open Quantum Materials Database"}, "ground_state": {"method": "r²SCAN", "program": "dft", "energy_above_hull_meV_per_atom": 10, "magnetic_order": "none"}, "notes_on_the_results": {"notes": ["With so small a gap the electrons are smeared by 0.15 eV, as a metal's are, which can put some of them across it.", "The band gap in r²SCAN is too small for Born charges, so the LO–TO splitting is left out near Γ, and the top of each band of modes may be too low. So may the highest frequency, and any gap between the bands may be too wide or not be real.", "The zone's boundary is listed only where a wave doubles the cell. The softest mode there has 54% of its kinetic energy on Ba, 18% on Sb and 13% on As, and moves the atoms mostly perpendicular to c.", "The spectrum has no gap wider than 6 cm⁻¹.", "The remaining notes are on the crystal's structure and ground state.", "In r²SCAN, a gap as narrow as this crystal's is often half the real one, or less."]}, "run_times": {"this_property": ["r²SCAN single point, 2 runs (8 atoms): 33 s (512 k-points) and 60 s (1,152 k-points) on 4 vCPUs (AMD EPYC).", "r²SCAN single point, 48 runs: from 16 s (8 atoms, 512 k-points) to 86 s (16 atoms, 576 k-points) on 16 vCPUs (AMD EPYC), summing to 34 min.", "phonopy, phonon spectrum and thermal properties from given force constants (8 atoms): 1 s on 4 vCPUs (AMD EPYC).", "phonopy, phonon density of states from given force constants (8 atoms): 1 s on 4 vCPUs (AMD EPYC).", "phonopy, phonon dispersion from given force constants (8 atoms): 1 s on 4 vCPUs (AMD EPYC).", "Together these used 9.2 vCPU-hours."]}}